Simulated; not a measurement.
{"material": "amorphous SiO₂/largely crystalline HfO₂ with an oxide layer of 50% Mo and 50% Pm", "family": "dipole layers between amorphous silica and largely crystalline hafnia", "design": {"dopant": "Mo", "codopant": "Pm", "share": 50}, "added_cations_1e14_per_cm2": {"Mo": 3.63, "Pm": 3.63}, "method": "Learned potentials made this structure. NEP89 quenched the two films, and PET-MAD relaxed them, and then, with every mass set to 25 u, melted the middle of the stack at 5000 K, held it at 3200 K for 4.5 ps, cooled it to 1400 K in 9 ps and then to 100 K, and relaxed it. r²SCAN in our DFT code at 500 eV (PAW, Γ point, dipole correction) then relaxed it for up to 12 steps, towards 0.12 eV/Å. Atoms tagged 0 stayed where the potentials put them, and those tagged 2 moved as one body. The undoped stacks' and crystalline oxides' values were calculated beforehand in our DFT code, with the same PAW files. A threshold shift is the vacuum step of a blank, which is the same stack with a layer of HfO₂, less this stack's. The learned potential is poor for open 4f shells, so it melted La in place of Pm, and only the DFT relaxation tells the two apart. There Pm is trivalent, with its 4f electrons held in the core, so their levels are left out of the gap.", "check_against_measurements": "This method missed its check: for six elements, differences between mean shifts were 0.32 V off, where 0.25 was allowed and predicting no change gives 0.44. That supports a large change's direction, and not its size. The other quantities are unchecked. No measured shift was compared for Mo. No measured shift was compared for Pm.", "limits": "There is no silicon channel, gate metal or fixed charge, and the layer was put at the interface by hand. The potentials have no explicit long-range electrostatics. PET-MAD's energies favour large dipoles more than r²SCAN's do, so it probably exaggerates differences between layers. The slab's free faces can set its gap. The melt's height is fixed by an assumed volume for each oxide, which the added thickness mostly repeats.", "note": "This is one small glass. Its step scatters from glass to glass by 0.6 to 1.2 V, depending on the layer, so only the mean of many is a prediction. A state's shares are as our DFT code divides it among the atoms, and another division would give other shares.", "caution": "Some of these results are doubtful; see the notes after them.", "zero_of_the_shifts": "The blank only adds HfO₂ to HfO₂, which should shift nothing, yet its vacuum step lies 0.26 ± 0.05 V from that of the stack with no layer, for an unknown cause. So the zero of these shifts is unsure by about that much, and those from the blank were mostly more negative than the measured ones.", "threshold_shift_of_all_cells_V": {"mean": -0.366, "standard_error": 0.074, "cells": 124, "mean_from_the_stack_with_no_layer": -0.095}, "r2SCAN": {"vacuum_step_hafnia_less_silica_eV": -1.698, "slab_gap_eV": 2.817, "highest_filled_state_shares": {"O": 0.95, "Si": 0.03, "Hf": 0.0, "Pm": 0.01, "Mo": 0.0}, "lowest_empty_state_shares": {"O": 0.41, "Si": 0.01, "Hf": 0.0, "Pm": 0.03, "Mo": 0.55}, "threshold_shift_V": -0.005, "largest_force_left_eV_per_angstrom": 0.119, "dopants": {"Mo": {"effective_coordination_number": 3.86, "oxygen_bond_angstrom": 1.769, "share_of_its_oxygens_on_Si": 0.06, "share_of_its_oxygens_on_Hf": 0.31}, "Pm": {"effective_coordination_number": 5.48, "oxygen_bond_angstrom": 2.358, "share_of_its_oxygens_on_Si": 0.14, "share_of_its_oxygens_on_Hf": 0.5}}, "Si_O_Si_bridges": 46, "oxygens_on_one_Si": 4, "O_O_bonds": 0}, "structure_from_the_learned_potentials": {"cell_angstrom": [10.5, 10.5, 30.0], "elements": "O O O O O Si Si Si Si O Si Si O O O O O O O O Si Si O O Si Si O O O O Si O O Si Si O O Si O O Si Si Si Si O Si O O O O O O Si Si O O O Si O O O O O Si O O O O O Si O O Hf O Hf Hf Hf Hf O O O O O O O O O O O Hf O O O O O O O O O O O O O O Hf Hf Hf O O O O O Hf Hf Hf O O O O O Hf Hf Hf Hf Hf Hf O Hf O Hf Hf O O O O O Hf Hf O O Hf O O O O Pm O O Pm O O O O O Mo O O Mo O Mo O O Mo O Pm Pm O O O O", "tags": "01101001111001001110010101100011110000111111101110000111000000000011100122111121112121122122212112121221121221212121121212212222112211112122211211111111111111111111111111", "positions_angstrom": [[1.5, 6.109, 8.571], [1.966, 4.128, 14.579], [10.33, 9.859, 11.848], [9.453, 1.032, 5.244], [8.273, 9.024, 11.054], [4.208, 8.184, 6.249], [9.647, 2.476, 6.039], [8.89, 5.902, 13.053], [9.754, 8.368, 11.365], [3.988, 9.533, 10.67], [6.938, 4.254, 9.446], [3.072, 6.487, 8.437], [7.533, 4.379, 7.94], [1.204, 5.512, 11.589], [8.498, 3.562, 5.625], [2.8, 2.696, 7.563], [2.204, 1.41, 9.864], [0.538, 3.219, 10.624], [5.558, 7.625, 11.508], [9.347, 2.106, 7.602], [7.524, 4.675, 6.354], [10.48, 4.713, 10.951], [7.769, 8.031, 7.682], [5.343, 3.856, 9.652], [6.704, 9.218, 7.712], [0.054, 6.684, 8.902], [7.313, 6.212, 12.889], [3.265, 4.152, 5.479], [8.193, 6.123, 5.969], [9.105, 8.671, 5.442], [1.913, 2.484, 11.022], [5.788, 2.728, 11.997], [9.245, 0.616, 9.736], [6.958, 1.927, 11.21], [9.963, 10.041, 5.755], [0.976, 9.902, 5.236], [5.645, 8.907, 6.527], [2.952, 1.328, 8.428], [6.208, 0.663, 10.559], [3.246, 3.383, 11.21], [6.256, 6.192, 11.652], [4.001, 7.946, 11.096], [8.954, 0.037, 11.208], [4.8, 3.77, 11.2], [9.83, 5.397, 9.598], [2.338, 2.895, 6.006], [8.172, 1.192, 12.039], [3.621, 6.87, 9.918], [7.045, 5.64, 10.318], [3.351, 7.867, 7.602], [0.69, 3.065, 5.874], [9.98, 10.101, 7.377], [4.397, 5.188, 6.117], [5.11, 10.279, 9.794], [5.888, 9.075, 9.075], [5.011, 5.173, 11.97], [5.934, 4.643, 5.914], [2.359, 10.478, 5.851], [3.961, 5.355, 7.685], [3.424, 9.337, 5.429], [2.252, 0.192, 7.483], [2.692, 1.472, 5.256], [4.458, 0.77, 8.691], [8.807, 7.499, 6.576], [10.143, 7.243, 7.439], [4.354, 6.725, 5.502], [10.495, 7.869, 10.02], [9.277, 4.667, 12.06], [7.66, 2.97, 10.162], [9.003, 0.622, 8.159], [7.481, 0.161, 7.729], [9.75, 7.253, 12.541], [3.96, 5.021, 24.335], [5.11, 3.27, 24.76], [8.181, 8.511, 20.616], [5.652, 6.718, 19.302], [0.285, 6.775, 19.389], [2.97, 5.073, 20.648], [10.36, 3.28, 24.764], [2.831, 6.792, 17.229], [6.824, 6.724, 21.045], [9.34, 6.747, 20.805], [2.668, 3.278, 24.711], [3.938, 8.959, 15.705], [5.43, 5.022, 22.946], [9.311, 10.247, 20.877], [9.566, 4.922, 18.994], [5.429, 8.523, 22.944], [10.356, 10.279, 24.759], [8.218, 1.54, 20.635], [7.915, 10.277, 24.71], [7.957, 8.527, 22.752], [5.431, 1.525, 22.941], [0.856, 8.233, 15.079], [2.665, 10.275, 24.707], [5.651, 0.288, 17.185], [9.417, 5.605, 14.532], [2.709, 1.53, 22.752], [5.078, 3.154, 17.222], [2.707, 8.529, 22.747], [8.766, 8.676, 15.985], [5.107, 10.274, 24.757], [5.105, 6.772, 24.759], [6.71, 8.523, 19.209], [5.511, 3.269, 19.434], [1.295, 10.28, 23.234], [2.948, 1.504, 20.662], [7.958, 5.026, 22.754], [10.356, 6.776, 24.76], [1.59, 6.746, 21.076], [7.913, 6.78, 24.71], [1.681, 1.878, 12.554], [6.549, 3.274, 23.234], [0.229, 10.255, 19.421], [1.299, 3.28, 23.236], [1.567, 3.232, 21.025], [6.813, 4.992, 19.1], [7.96, 1.529, 22.753], [9.545, 8.528, 19.002], [7.917, 3.277, 24.711], [2.973, 8.587, 20.595], [3.958, 8.523, 24.332], [9.208, 8.527, 24.338], [8.206, 4.984, 20.626], [6.545, 6.774, 23.235], [9.211, 5.026, 24.338], [2.664, 6.779, 24.703], [3.963, 1.523, 24.335], [1.64, 5.035, 19.135], [0.3, 3.2, 19.365], [6.546, 10.275, 23.234], [0.18, 8.529, 22.948], [4.086, 3.287, 20.868], [6.803, 3.31, 21.087], [4.121, 6.864, 20.641], [0.554, 9.969, 17.251], [9.212, 1.529, 24.339], [5.595, 10.323, 19.416], [0.181, 1.532, 22.948], [2.709, 5.024, 22.75], [1.294, 6.778, 23.231], [1.538, 8.521, 19.198], [4.273, 4.969, 18.972], [0.179, 5.028, 22.946], [6.81, 1.612, 19.163], [9.264, 4.453, 16.51], [7.764, 2.543, 16.409], [0.658, 3.495, 17.288], [2.788, 4.359, 17.086], [4.134, 10.279, 20.928], [10.24, 2.471, 14.661], [5.528, 1.787, 14.831], [4.258, 1.478, 19.063], [3.004, 7.825, 12.33], [4.188, 7.298, 16.232], [2.303, 1.54, 15.49], [9.631, 1.515, 19.09], [6.115, 1.877, 16.41], [1.675, 1.39, 19.034], [1.401, 2.469, 14.292], [9.339, 3.271, 20.876], [4.14, 8.939, 18.79], [10.35, 8.418, 16.499], [1.553, 10.303, 21.072], [1.757, 6.519, 13.473], [2.988, 0.008, 17.271], [3.988, 6.159, 14.916], [10.493, 6.721, 17.252], [6.832, 10.301, 21.077], [5.661, 6.906, 17.175]]}, "structure_after_r2SCAN": {"cell_angstrom": [10.5, 10.5, 30.0], "elements": "O O O O O Si Si Si Si O Si Si O O O O O O O O Si Si O O Si Si O O O O Si O O Si Si O O Si O O Si Si Si Si O Si O O O O O O Si Si O O O Si O O O O O Si O O O O O Si O O Hf O Hf Hf Hf Hf O O O O O O O O O O O Hf O O O O O O O O O O O O O O Hf Hf Hf O O O O O Hf Hf Hf O O O O O Hf Hf Hf Hf Hf Hf O Hf O Hf Hf O O O O O Hf Hf O O Hf O O O O Pm O O Pm O O O O O Mo O O Mo O Mo O O Mo O Pm Pm O O O O", "tags": "01101001111001001110010101100011110000111111101110000111000000000011100122111121112121122122212112121221121221212121121212212222112211112122211211111111111111111111111111", "positions_angstrom": [[1.5, 6.109, 8.571], [1.888, 4.179, 14.549], [10.292, 9.828, 11.862], [9.453, 1.032, 5.244], [8.251, 8.986, 11.049], [4.208, 8.184, 6.249], [9.647, 2.476, 6.039], [8.863, 5.836, 13.002], [9.736, 8.337, 11.365], [3.972, 9.521, 10.658], [6.92, 4.247, 9.433], [3.072, 6.487, 8.437], [7.533, 4.379, 7.94], [1.17, 5.4, 11.584], [8.498, 3.562, 5.625], [2.8, 2.696, 7.563], [2.195, 1.382, 9.858], [0.494, 3.175, 10.539], [5.509, 7.613, 11.533], [9.347, 2.106, 7.602], [7.524, 4.675, 6.354], [10.438, 4.663, 10.901], [7.769, 8.031, 7.682], [5.328, 3.841, 9.614], [6.704, 9.218, 7.712], [0.053, 6.683, 8.899], [7.294, 6.191, 12.847], [3.265, 4.152, 5.479], [8.193, 6.123, 5.969], [9.105, 8.671, 5.442], [1.884, 2.493, 10.969], [5.746, 2.697, 11.959], [9.232, 0.59, 9.738], [6.939, 1.905, 11.195], [9.963, 10.041, 5.755], [0.976, 9.902, 5.236], [5.645, 8.907, 6.527], [2.952, 1.328, 8.428], [6.209, 0.628, 10.549], [3.221, 3.382, 11.151], [6.221, 6.183, 11.627], [3.959, 7.939, 11.098], [8.922, 0.003, 11.207], [4.78, 3.751, 11.155], [9.817, 5.391, 9.564], [2.338, 2.895, 6.006], [8.15, 1.171, 12.031], [3.623, 6.855, 9.914], [7.006, 5.648, 10.281], [3.351, 7.867, 7.602], [0.69, 3.065, 5.874], [9.98, 10.101, 7.377], [4.397, 5.188, 6.117], [5.098, 10.261, 9.786], [5.881, 9.062, 9.068], [5.0, 5.142, 11.937], [5.934, 4.643, 5.914], [2.359, 10.478, 5.851], [3.961, 5.355, 7.685], [3.424, 9.337, 5.429], [2.252, 0.192, 7.483], [2.692, 1.472, 5.256], [4.458, 0.77, 8.691], [8.807, 7.499, 6.576], [10.143, 7.243, 7.439], [4.354, 6.725, 5.502], [10.493, 7.859, 10.021], [9.216, 4.61, 11.986], [7.636, 2.961, 10.155], [9.003, 0.622, 8.159], [7.481, 0.161, 7.729], [9.746, 7.18, 12.506], [3.868, 4.727, 24.11], [5.018, 2.976, 24.535], [8.047, 8.234, 20.374], [5.558, 6.38, 19.061], [0.166, 6.466, 19.174], [2.859, 4.805, 20.433], [10.268, 2.985, 24.539], [2.616, 6.435, 16.923], [6.715, 6.42, 20.816], [9.218, 6.457, 20.57], [2.576, 2.983, 24.486], [3.585, 8.837, 15.604], [5.339, 4.727, 22.721], [9.209, 9.948, 20.673], [9.447, 4.6, 18.758], [5.338, 8.228, 22.718], [10.265, 9.984, 24.534], [8.116, 1.238, 20.41], [7.823, 9.983, 24.484], [7.865, 8.232, 22.527], [5.339, 1.23, 22.716], [0.719, 7.978, 14.904], [2.573, 9.98, 24.481], [5.541, 0.08, 16.949], [9.364, 5.481, 14.472], [2.617, 1.235, 22.526], [4.906, 2.888, 16.96], [2.616, 8.234, 22.522], [8.693, 8.56, 15.823], [5.015, 9.979, 24.531], [5.013, 6.477, 24.534], [6.522, 8.235, 19.0], [5.4, 2.982, 19.226], [1.204, 9.985, 23.008], [2.853, 1.231, 20.451], [7.866, 4.731, 22.529], [10.264, 6.481, 24.535], [1.485, 6.419, 20.878], [7.822, 6.486, 24.484], [1.647, 1.922, 12.521], [6.457, 2.979, 23.009], [0.126, 9.954, 19.21], [1.207, 2.986, 23.01], [1.469, 2.947, 20.798], [6.706, 4.684, 18.866], [7.868, 1.234, 22.528], [9.393, 8.267, 18.764], [7.825, 2.983, 24.486], [2.857, 8.337, 20.356], [3.866, 8.228, 24.107], [9.116, 8.232, 24.112], [8.105, 4.681, 20.395], [6.453, 6.479, 23.01], [9.119, 4.731, 24.113], [2.572, 6.484, 24.477], [3.871, 1.229, 24.11], [1.539, 4.757, 18.923], [0.198, 2.896, 19.143], [6.454, 9.98, 23.009], [0.088, 8.234, 22.722], [3.996, 3.01, 20.672], [6.703, 3.018, 20.862], [4.003, 6.619, 20.341], [0.559, 9.7, 17.078], [9.12, 1.234, 24.113], [5.465, 10.054, 19.159], [0.089, 1.238, 22.722], [2.617, 4.729, 22.524], [1.202, 6.483, 23.006], [1.366, 8.169, 19.038], [4.164, 4.668, 18.759], [0.088, 4.733, 22.72], [6.692, 1.33, 18.94], [9.269, 4.202, 16.317], [7.694, 2.455, 16.392], [0.627, 3.226, 17.103], [2.703, 4.122, 16.946], [4.053, 10.017, 20.72], [10.183, 2.461, 14.586], [5.705, 1.589, 14.598], [4.134, 1.244, 18.833], [2.917, 7.83, 12.289], [3.97, 7.172, 16.042], [2.32, 1.593, 15.412], [9.527, 1.209, 18.88], [6.086, 1.682, 16.232], [1.575, 1.097, 18.828], [1.355, 2.507, 14.239], [9.24, 2.975, 20.662], [3.872, 8.85, 18.512], [10.249, 8.179, 16.34], [1.462, 10.016, 20.848], [1.731, 6.463, 13.385], [2.896, -0.027, 17.078], [3.923, 6.201, 14.6], [10.308, 6.458, 17.066], [6.731, 10.017, 20.833], [5.433, 6.728, 16.997]]}, "notes_on_the_results": {"known_limit": "Where our DFT code holds a lanthanide's 4f shell in the core, it uses pslibrary's PAW files with an added f projector. That projector was set by agreement with VASP, so a repeat in VASP isn't wholly independent. "}, "run_times": ["melt and quench of 2 cells with the learned potential PET-MAD, 64 runs (170 atoms): 2,472 to 7,018 s each on 4 vCPUs (AMD EPYC, Intel Xeon).", "r²SCAN relaxation in our DFT code, 126 runs (170 atoms): 130 to 1,284 s each on 16 vCPUs (AMD EPYC, Intel Xeon).", "HSE06 single point in our DFT code, 4 runs (170 atoms): 498 to 1,972 s each on 16 vCPUs (AMD EPYC, Intel Xeon)."]}